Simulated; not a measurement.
{"formula": "Na3Ni2RuO6", "space_group": "C2/m", "property": "refractive index and optical absorption", "method": {"name": "r²SCAN+U by independent particles, moved to HSE06's gap, without excitons, local fields, phonons or spin–orbit coupling", "program": "dft", "known_error": "We have no test on magnets, and in our tests on 54 other crystals with direct gaps over 1.2 eV, it missed the refractive index measured below the gap by 3% on average."}, "notes": ["In a magnet one shift for all transitions is crude, and those within an ion's own shell, which colour many such crystals, are missing.", "The onsets share the error of HSE06's gap. In our tests on 44 magnetic insulators of 3d metals, HSE06 missed the measured gap, mostly an edge of absorption, by 0.7 eV on average, and was usually too wide.", "The remaining notes are on the crystal's structure and ground state.", "r²SCAN+U can choose the wrong magnetic order, or give one to a crystal that really has none."], "caution": "Some of these results are doubtful; see the notes after them.", "values": {"refractive_index_at_long_wavelengths": 2.29, "electronic_permittivity": 5.26, "refractive_index_at_589_nm": 2.96, "refractive_index_at_589_nm_by_polarisation": {"perpendicular to the ab plane": 2.24, "along b": 3.24, "along a": 3.28}, "birefringence_at_long_wavelengths": 0.351, "birefringence_at_589_nm": 1.038, "abbe_number": null, "onset_of_direct_absorption_at_1_per_μm_eV": 2.14, "onset_above_band_gap_eV": 0.29, "onset_of_direct_absorption_at_10_per_μm_eV": 2.24, "direct_absorption_at_589_nm_per_μm": 0, "efficiency_of_an_ideal_solar_cell_0.5_μm_thick_by_direct_absorption_percent": 16.5}, "structure": {"cell": {"a": 5.261, "b": 9.111, "c": 5.539, "beta": 108.49}, "sites": [["Na", "2a", 0, 0, 0], ["Na", "4g", 0, 0.3277, 0], ["Ni", "4h", 0, 0.1664, 0.5], ["Ru", "2d", 0, 0.5, 0.5], ["O", "4i", 0.2518, 0, 0.7029], ["O", "8j", 0.2262, 0.3416, 0.7032]], "relaxed_in": "r²SCAN+U (U = 2.4 eV on Ni)", "starting_structure": "a calculated one from the Open Quantum Materials Database"}, "ground_state": {"method": "r²SCAN+U", "program": "dft", "energy_above_hull_meV_per_atom": 0, "magnetic_order": "antiferromagnetic", "kind_of_order_is_decided_in_this_method": false}, "notes_on_the_results": {"notes": ["Every transition is moved up by 0.96 eV, which makes the least direct gap 2.14 eV, as in HSE06. The band gap in HSE06 is 1.85 eV, and without phonons nothing is absorbed between the two.", "The transition across r²SCAN+U's least direct gap is forbidden or nearly so: its Kane energy 2|p|²/m is under 0.01 eV. No transition at that point up to 3.0 eV higher has a mean Kane energy of 1 eV.", "Some polarisation reaches 1 per μm at 2.14 eV, and at 2.25 eV all of them do, a spread of 0.11 eV. The first polarisation lies along a and the last perpendicular to the ab plane, 90° apart.", "Up to 9 eV, the mean ε₂, smoothed by 0.1 eV, has peaks of 6.3 at 2.4 eV, 2.5 at 4.0 eV and 6.8 at 7.0 eV.", "The mean index doesn't rise from 656 nm to 486, where it is 2.63 and 2.20, so it has no Abbe number.", "Sunlight (AM1.5G) offers 18.2 mA/cm² above the band gap of 1.85 eV, of which a film 500 nm thick on a mirror, with no reflection at its front, absorbs 11.6 by direct transitions. With only the radiative loss of a perfect absorber with that gap, a film's efficiency would be 16.5%.", "HSE06 can hold up moments and open a false gap in a compound of a 4d or 5d metal that is really a metal, as many ruthenates and molybdates are.", "The remaining notes are on the crystal's structure and ground state.", "The magnetic order is undecided, since the lowest states are too close to rank with confidence.", "The crystal has moments on Ru, which has no U, and in our tests on such compounds the gap in r²SCAN+U was typically a third of HSE06's.", "The ground state leaves out spin–orbit coupling, which is strong on Ru, and can change or remove the moments, and with them the order and any gap."]}, "run_times": {"this_property": ["HSE06 single point with band energies (24 atoms, 30 k-points, bands at 8 k-points, spin-polarised): 80 s on 16 vCPUs (Intel Xeon).", "r²SCAN+U single point with independent-particle optics (24 atoms, 144 k-points, 206 bands, k·p interpolation between the k-points, spin-polarised): 2.0 min on 16 vCPUs (Intel Xeon).", "r²SCAN+U single point with independent-particle optics (24 atoms, 144 k-points, 1 k-point for the optics, 60 empty bands, spin-polarised): 37 s on 16 vCPUs (Intel Xeon).", "Together these used 64 vCPU-minutes."]}}